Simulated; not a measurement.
{"formula": "KCuHfS3", "space_group": "Cmcm", "property": "lattice thermal conductivity", "of": {"temperature_K": 300}, "method": {"name": "the phonons' Boltzmann equation with three-phonon, four-phonon and isotope scattering, and wave-like tunnelling between branches, on forces from r²SCAN", "program": "The DFT code, phono3py 4.13 and FourPhonon 1.3, with our own scripts for the force constants", "known_error": "In our test of r²SCAN near 300 K on 44 crystals that are bonded in three dimensions, it lay typically 13% above single crystals' measured values and 50% above polycrystals', and one in ten was off by a factor of 2."}, "notes": ["The crystal is taken as perfectly ordered, and any mixing of its elements on one kind of site, as in a solid solution, would usually lower the conductivity, and greatly if their masses differ widely.", "The conductivity is a mean over directions, for the perfect lattice as it is at 0 K, whether or not that survives to this temperature.", "The force constants were fitted to the forces in 118 randomly displaced supercells, with Born charges found by perturbation theory with r²SCAN.", "The strongest bonds set the cubic forces' share, which says little of a loosely held atom.", "The carriers' medians are weighted by the heat that each mode carries, and that of the free path needn't be the product of the other two. These medians follow whichever modes still carry the heat, so more scattering can raise them.", "The carriers' speed along a direction is only its part that way, and the figures that name no direction are of the mean.", "Branches are counted from the lowest at each wavevector.", "The phonons' mesh has 750 wavevectors, and a listed mode's share of the heat is that of all its equivalent wavevectors together. The modes nearest Γ also stand for the longer waves that the mesh misses, so their shares, and those of the lowest frequencies, depend on the mesh. The four-phonon rates are sampled at random, so the lifetime and share of a mode that is scattered mostly that way can be far off.", "Tunnelling between branches is in the conductivity, and is left out of the shares of the heat and of the medians.", "An element's sites are numbered in the order in which the structure lists them.", "Wavevectors q are in the reciprocal axes of the conventional cell. After ≡ comes the shortest equivalent one.", "The values leave out spin–orbit coupling.", "The remaining notes are on the crystal's structure and ground state.", "r²SCAN puts Cu's and Ag's filled d levels too high, so such a compound's gap is typically 0.6 to 1.1 eV too narrow, and can close."], "structure": {"cell": {"a": 3.724, "b": 14.103, "c": 9.748}, "sites": [["K", "4c", 0, 0.2556, 0.25], ["Cu", "4c", 0, 0.5358, 0.25], ["Hf", "4a", 0, 0, 0], ["S", "4c", 0, 0.9378, 0.25], ["S", "8f", 0, 0.3794, 0.5517]], "relaxed_in": "r²SCAN", "starting_structure": "a calculated one from the Materials Project"}, "values": {"conductivity_W_per_m_K": 3.0, "conductivity_by_axis_W_per_m_K": {"a": 4.5, "b": 0.79, "c": 3.6}, "isotopically_pure_conductivity_W_per_m_K": 3.0, "conductivity_in_100_nm_grains_W_per_m_K": 2.3, "conductivity_by_axis_within_one_100_nm_grain_W_per_m_K": {"a": 3.5, "b": 0.61, "c": 2.9}, "frequency_below_which_heat_is_carried_in_100_nm_grains_cm-1": {"50%": 62, "90%": 133}, "percent_of_heat_by_the_lowest_three_branches_in_100_nm_grains": 52, "lattice_thermal_diffusivity_mm2_per_s": 1.6, "isochoric_heat_capacity_MJ_per_m3_K": 1.79, "heat_carriers": {"median_free_path_nm": 16, "median_speed_km_per_s": 2.3, "median_lifetime_ps": 7.1, "percent_of_heat_capacity_that_carries_half_the_heat": 2.3}, "heat_carriers_along_the_best_direction": {"median_speed_km_per_s": 1.9, "median_lifetime_ps": 7.2, "percent_of_heat_capacity_that_carries_half_the_heat": 1.7}, "heat_carriers_along_the_worst_direction": {"median_speed_km_per_s": 1.4, "median_lifetime_ps": 14, "percent_of_heat_capacity_that_carries_half_the_heat": 0.25}, "frequency_below_which_heat_is_carried_cm-1": {"50%": 58, "90%": 119}, "percent_of_heat_by_frequency_cm-1": {"0 to 40": 28, "40 to 60": 27, "60 to 80": 18, "80 to 100": 11, "100 to 120": 7, "120 to 140": 2, "140 to 160": 1, "160 to 180": 1, "180 to 200": 1, "over 200": 4}, "percent_of_heat_by_branch": {"1": 14, "2": 21, "3": 24, "4": 4, "5": 10, "6": 2, "7 to 36": 24}, "modes_that_carry_the_most_heat": [{"branch": 3, "at": "q = (1/15, 0, 0)", "equivalent_wavevectors": 2, "frequency_cm-1": 30, "speed_km_per_s": 4.9, "lifetime_ps": 50, "percent_of_heat": 3.6}, {"branch": 3, "at": "q = (1/15, 1/5, 0)", "equivalent_wavevectors": 4, "frequency_cm-1": 33, "speed_km_per_s": 4.5, "lifetime_ps": 20, "percent_of_heat": 2.0}, {"branch": 3, "at": "q = (1/15, 0, 1/5)", "equivalent_wavevectors": 4, "frequency_cm-1": 44, "speed_km_per_s": 4.7, "lifetime_ps": 15, "percent_of_heat": 1.8}, {"branch": 3, "at": "q = (1/15, 1/5, 1/5)", "equivalent_wavevectors": 8, "frequency_cm-1": 45, "speed_km_per_s": 4.5, "lifetime_ps": 9.3, "percent_of_heat": 1.7}, {"branch": 3, "at": "q = (0, 1/5, 1/5)", "equivalent_wavevectors": 4, "frequency_cm-1": 39, "speed_km_per_s": 5.1, "lifetime_ps": 11, "percent_of_heat": 1.6}, {"branch": 3, "at": "q = (0, 0, 1/5)", "equivalent_wavevectors": 2, "frequency_cm-1": 38, "speed_km_per_s": 5.3, "lifetime_ps": 15, "percent_of_heat": 1.5}, {"branch": 2, "at": "q = (1/15, 1/5, 1/5)", "equivalent_wavevectors": 8, "frequency_cm-1": 32, "speed_km_per_s": 3.1, "lifetime_ps": 16, "percent_of_heat": 1.5}, {"branch": 3, "at": "q = (2/15, 1/5, 0)", "equivalent_wavevectors": 4, "frequency_cm-1": 59, "speed_km_per_s": 3.9, "lifetime_ps": 23, "percent_of_heat": 1.4}], "heat_capacity_weighted_anharmonic_linewidth_percent_of_frequency": 2.6, "cubic_forces_at_classical_thermal_displacements_percent_of_harmonic": 22, "four_phonon_percent_of_heat_carrying_phonons_scattering": 18, "tunnelling_percent_of_conductivity": 6}, "ground_state": {"method": "r²SCAN", "program": "dft", "energy_above_hull_meV_per_atom": 0, "magnetic_order": "none"}, "notes_on_the_results": {"notes": ["The conductivity would be 30% higher without four-phonon scattering, and 2% lower in the relaxation-time approximation.", "Our own correction for the longest sound waves, which phono3py's mesh samples poorly, gives 9% of the conductivity.", "The grains' walls are taken to scatter every phonon. The conductivity in grains includes 0.19 W/(m K) of tunnelling, which was calculated again with the walls' scattering added to the modes' widths. The values by axis within one grain include tunnelling.", "Tunnelling isn't calculated again for the mean values without four-phonon scattering and with one isotope of each element, but is held at 0.19 W/(m K).", "By the fitted force constants, the lowest optical mode at Γ is 55 cm⁻¹, moving the atoms mostly along a, with 91% of its kinetic energy on Hf; and the lowest mode of the waves that double the cell, at the zone-boundary point q = (1, 0, 0) ≡ (0, 1, 0), is 22 cm⁻¹, moving the atoms mostly along c, with 64% of its kinetic energy on Hf, 21% on S (12% on S2) and 13% on Cu. Under 40 cm⁻¹ the fit can be off by tens of cm⁻¹, and can hide a weak instability. A mode can be low because its atoms are heavy, so these shares needn't show which atom is held most loosely.", "A separate calculation of its harmonic spectrum, by frozen waves, found no imaginary mode at its own wavevectors."]}, "run_times": {"this_property": ["Drawing of randomly displaced supercells: 2 s on 4 vCPUs (AMD EPYC).", "r²SCAN single point, 104 runs: from 9 s (36 atoms, 10 k-points) to 46 s (60 atoms, 24 k-points) on 16 vCPUs, summing to 29 min.", "r²SCAN single point, 18 runs: from 20 s to 27 s (both of those: 36 atoms, 2×2×2 k-mesh) on 4 vCPUs (AMD EPYC), summing to 7.2 min.", "r²SCAN DFPT permittivity and Born charges with their ground state (12 atoms, 120 k-points, 810-point k-mesh for the density and further k-points of its own for the field's response): 1.8 min on 16 vCPUs (AMD EPYC).", "phono3py and FourPhonon, phonon Boltzmann transport with three-phonon scattering and randomly sampled four-phonon processes, after a fit of force constants to given forces (12 atoms, 750 three-phonon q-points): 3.9 min on 16 vCPUs (AMD EPYC).", "Together these used 9.8 vCPU-hours."]}}